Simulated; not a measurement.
{"formula": "Y2MgCu2", "space_group": "P4/mbm", "property": "a calculation that gave no result", "of": {"calculation": "a search for hops in a learned potential", "settings": {"ion": "Cu", "by": "vacancy"}}, "method": {"name": "a search for hops in a learned potential, for the crystal as relaxed in r²SCAN", "program": "UPET 0.3.1, and the DFT code"}, "structure": {"cell": {"a": 7.625, "c": 3.71}, "sites": [["Y", "4g", 0.1712, 0.6712, 0], ["Mg", "2b", 0, 0, 0.5], ["Cu", "4h", 0.379, 0.879, 0.5]], "relaxed_in": "r²SCAN", "starting_structure": "a measured one from the Crystallography Open Database"}, "ground_state": {"method": "r²SCAN", "program": "dft", "energy_above_hull_meV_per_atom": 0, "magnetic_order": "none"}, "notes_on_the_results": {"notes": ["No barrier is given for Cu by vacancies, since the lowest path that was found between Cu's own sites needs a hop of 3.71 Å, while Y's lie 2.91 Å from them, so that a cycle of jumps through those, which isn't tried, may be lower. So DFT had no sound path to calculate. The search ran in the learned potential PET-MAD, in a supercell of 60 atoms that repeats every 10.8 Å, with the crystal's lattice held. The vacancy and its saddles were then relaxed again in a cell of 240 atoms (18.9 Å), whose energies are given. Energies are counted from the vacancy's lowest form. The lowest hops are one of 2.61 Å along ⟨110⟩, with its saddle at 0.66 eV; one of 3.71 Å along c, at 1.62 eV; one of 5.67 Å, at 1.81 eV; one of 6.07 Å in the ab plane, at 1.88 eV; one of 4.54 Å, at 2.23 eV. Of 6 candidate hops, all were followed to a saddle. As the potential relaxes them, without DFT, the hops that it followed to a saddle cross the crystal along c at 1.62 eV, which fails a check and may be far off. That figure doesn't count as a value. Every barrier, place, length and energy here, but the perfect crystal's, comes from structures that the learned potential relaxed and DFT didn't. Within one search, any second potential only recalculates the energies, with no atom moved, and its figures aren't given here."]}, "run_times": {"this_calculation": ["The learned potential PET-MAD, relaxations and nudged elastic bands for a vacancy's hops, then single points of the smaller cell in PET-OMat (59 atoms, at least 6 paths, minima and saddles relaxed again with 239 atoms): 15 min on 16 vCPUs (AMD EPYC)."]}}